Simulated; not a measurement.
{"formula": "La2HgO4", "space_group": "C2/m", "property": "effective masses", "method": {"name": "r²SCAN without spin–orbit coupling or phonons, as the bare bands' conductivity masses, averaged over each edge's carriers at 300 K", "program": "The DFT code and BoltzTraP2 26.3.1", "known_error": "We have no test on bands as narrow as its holes', whose masses depend strongly on the functional, and whose real carriers often hop as small polarons, while in our tests the electrons' masses of 12 semiconductors were 8% off HSE06's."}, "notes": ["A carrier's mass is the harmonic mean over directions.", "The distance to the next band is the least at one k-point, among the states within 0.1 eV of the edge.", "Coordinates of k are in the reciprocal axes of the conventional cell.", "The remaining notes are on the crystal's structure and ground state.", "The gap in r²SCAN is typically 20 to 30% too narrow, by our tests."], "caution": "Some of these results are doubtful; see the notes after them.", "values": {"electron_mass_mₑ": 1.4, "electron_masses_by_direction_mₑ": {"at 16° from a": 0.87, "along b": 1.4, "at 16° from the normal to the ab plane": 3.5}, "electron_density_of_states_mass_mₑ": 1.5, "effective_density_of_conduction_states_at_300_K_per_cm3": 4.7e+19, "conduction_bottom_at": "Γ", "distance_to_the_next_conduction_band_eV": 1.19, "hole_mass_mₑ": 5.8, "hole_masses_by_direction_mₑ": {"along b": 4.3, "at 2° from a": 4.5, "at 2° from the normal to the ab plane": 15}, "hole_density_of_states_mass_mₑ": 11, "effective_density_of_valence_states_at_300_K_per_cm3": 9.1e+20, "valence_top_at": "zone-boundary point k = (0.5, 0.5, −0.5)", "distance_to_the_next_valence_band_eV": 0.01}, "structure": {"cell": {"a": 14.101, "b": 3.917, "c": 10.386, "beta": 120.31}, "sites": [["La", "4i", 0.1196, 0, 0.4563], ["La", "4i", 0.3401, 0, 0.2017], ["Hg", "4i", 0.3839, 0, 0.8378], ["O", "4i", 0.081, 0, 0.6547], ["O", "4i", 0.2738, 0, 0.3915], ["O", "4i", 0.297, 0, 0.9395], ["O", "4i", 0.463, 0, 0.7256]], "relaxed_in": "r²SCAN", "starting_structure": "a calculated one from the Materials Project"}, "ground_state": {"method": "r²SCAN", "program": "dft", "energy_above_hull_meV_per_atom": 0, "magnetic_order": "none"}, "notes_on_the_results": {"notes": ["HSE06 puts the valence top near k = (1, 0.38, 0), so the holes' masses may differ from these."]}, "run_times": {"this_property": ["r²SCAN single point with band energies, 5 runs (14 atoms, 48 k-points): from 10 s (bands at 64 k-points) to 19 s (bands at 320 k-points) on 16 vCPUs (AMD EPYC), summing to 75 s.", "BoltzTraP2, band interpolation and Boltzmann transport (14 atoms, 6 bands, 587 irreducible k-points): 6 s on 4 vCPUs (AMD EPYC).", "Together these used 20 vCPU-minutes."]}}